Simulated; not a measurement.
{"formula": "Li2SO4", "space_group": "P2_1/c", "property": "Seebeck coefficient against doping and temperature", "of": {"carriers": "holes"}, "method": {"name": "Boltzmann equation at a constant relaxation time, on HSE06's bands with spin–orbit coupling, as our own script fitted them to its levels and r²SCAN's", "program": "The DFT code and BoltzTraP2 26.3.1", "known_error": "In our only tests with gaps over 1 eV in r²SCAN, on three oxides and TiCoSb, whose gaps reach 2.2 eV, it fell short of all 14 measured coefficients, typically by a third."}, "notes": ["BoltzTraP2 interpolated the bands from 114 k-points that symmetry leaves distinct, and misses further points near the edges by about 2 meV.", "Each mass is that of one parabolic band with as many holes and the same conductivity or Seebeck coefficient.", "The values without an axis are for grains of all orientations side by side. In so low a symmetry the axes are the conductivity's principal ones, which are found anew at each doping and temperature.", "While one sign of carrier conducts, the coefficient depends on how the relaxation time changes with energy, and not on its length. The second set of values has scattering in proportion to the density of states, which in doped crystals missed measurements by more, nearly always falling short, and sometimes had the wrong sign.", "Doping only moves the Fermi level in the static crystal's bands, which is crude at 10²¹ per cm³. Phonon drag and polarons are left out, and whether the crystal can be so doped or so heated isn't calculated.", "The remaining notes are on the crystal's structure and ground state.", "The gap in r²SCAN is typically 20 to 30% too narrow, by our tests."], "caution": "Some of these results are doubtful; see the notes after them.", "values": {"net_doping_per_cm3": [1e+18, 1e+19, 1e+20, 1e+21], "seebeck_coefficient_microvolt_per_K": {"300 K": [818, 620, 421, 224], "600 K": [880, 681, 483, 285], "900 K": [909, 711, 512, 314]}, "seebeck_coefficient_with_scattering_by_density_of_states_microvolt_per_K": {"300 K": [792, 594, 396, 200], "600 K": [871, 673, 474, 278], "900 K": [914, 716, 517, 320]}, "seebeck_coefficient_by_axis_microvolt_per_K": {"best conducting": {"300 K": [802, 603, 405, 206], "600 K": [859, 661, 463, 264], "900 K": [888, 690, 491, 292]}, "second": {"300 K": [814, 616, 418, 220], "600 K": [874, 675, 477, 329], "900 K": [946, 748, 550, 350]}, "third": {"300 K": [878, 680, 481, 282], "600 K": [924, 726, 528, 279], "900 K": [900, 702, 503, 304]}}, "conductivity_over_relaxation_time_1e18_per_ohm_m_s": {"300 K": [0.0017, 0.017, 0.17, 1.6], "600 K": [0.0011, 0.011, 0.11, 1.1], "900 K": [0.00083, 0.0083, 0.083, 0.81]}, "conductivity_over_relaxation_time_by_axis_1e18_per_ohm_m_s": {"best conducting": {"300 K": [0.0029, 0.029, 0.29, 2.7], "600 K": [0.0016, 0.016, 0.16, 1.5], "900 K": [0.0011, 0.011, 0.11, 1.1]}, "second": {"300 K": [0.0014, 0.014, 0.14, 1.3], "600 K": [0.00086, 0.0086, 0.085, 0.84], "900 K": [0.00078, 0.0078, 0.078, 0.77]}, "third": {"300 K": [0.00087, 0.0087, 0.088, 0.89], "600 K": [0.00084, 0.0084, 0.084, 0.82], "900 K": [0.00063, 0.0063, 0.063, 0.61]}}, "fermi_level_below_the_valence_band_top_eV": {"300 K": [-0.2, -0.14, -0.08, -0.02], "600 K": [-0.45, -0.33, -0.21, -0.09], "900 K": [-0.71, -0.53, -0.35, -0.17]}, "conductivity_mass_in_electron_masses": {"300 K": [16, 16, 16, 17], "600 K": [26, 26, 26, 27], "900 K": [34, 34, 34, 35]}, "seebeck_mass_in_electron_masses": {"300 K": [12, 12, 12, 12], "600 K": [9.9, 10, 9.9, 9.7], "900 K": [8.3, 8.3, 8.3, 8.2]}, "highest_power_factor_over_relaxation_time_1e10_W_per_m_K2_s": {"300 K": 8.1, "600 K": 8.6, "900 K": 8.0}, "doping_at_that_power_factor_per_cm3": {"300 K": 1e+21, "600 K": 1e+21, "900 K": 1e+21}, "seebeck_coefficient_at_that_power_factor_microvolt_per_K": {"300 K": 224, "600 K": 285, "900 K": 314}, "gap_of_these_bands_eV": 8.14}, "structure": {"cell": {"a": 8.441, "b": 4.949, "c": 8.208, "beta": 107.82}, "sites": [["Li", "4e", 0.1199, 0.0708, 0.2998], ["Li", "4e", 0.3713, 0.0762, 0.0621], ["S", "4e", 0.248, 0.5649, 0.1866], ["O", "4e", 0.1003, 0.0521, 0.7224], ["O", "4e", 0.2247, 0.6409, 0.6577], ["O", "4e", 0.2718, 0.0646, 0.5335], ["O", "4e", 0.3948, 0.5089, 0.3361]], "relaxed_in": "r²SCAN", "starting_structure": "a measured one from the Crystallography Open Database"}, "ground_state": {"method": "r²SCAN", "program": "dft", "energy_above_hull_meV_per_atom": 0, "magnetic_order": "none"}, "notes_on_the_results": {"notes": ["The holes are so heavy that they may hop rather than move in bands, which the calculation assumes.", "The bands are r²SCAN's, corrected by a fit to HSE06's own levels at 36 k-points. Near the edges the fit misses a point that is left out of it by about 1 meV, on average.", "The bands have a gap of 8.14 eV, against a gap of 6.93 eV in r²SCAN with spin–orbit coupling.", "Within 0.3 eV of their top, the valence bands have maxima at the zone-boundary point k = (0.5, 0.5, 0) (one valley, shared by 2 bands), at the zone-boundary point k = (0, 0.5, 0.5) (one valley, shared by 2 bands, 0.07 eV lower), at the zone-boundary point k = (0.5, 0.5, −0.5) (one valley, 0.14 eV lower), at a point near k = (0.27, 0.39, −0.31) (one valley, 0.15 eV lower) and further off at other points. Here k is in the reciprocal axes of the conventional cell. Valleys with a barrier of under 15 meV between them count as one.", "The highest power factor is sought among the dopings of 10¹⁷ to 10²¹ per cm³ that give the coefficient the carriers' own sign, and leave the Fermi level within 0.5 eV of the gap. At 300, 600 and 900 K it is still rising at one of those limits.", "The remaining notes are on the crystal's structure and ground state.", "Only estimates put some other structures of this formula higher, so one may still be lower. They rest partly on a stored DFT result in the DFT code's r²SCAN+rVV10, shifted by a fit to the scale of the DFT code's r²SCAN, and partly on a structure that a learned potential relaxed, and DFT didn't."]}, "run_times": {"this_property": ["r²SCAN+SOC single point with band energies, 5 runs (28 atoms, 32 k-points): from 12 s (bands at 6 k-points) to 96 s (bands at 82 k-points) on 16 vCPUs, summing to 3.4 min.", "Gaussian-process model of a hybrid's correction to the bands, 3 runs: 1 s each on 4 vCPUs (AMD EPYC), summing to 3 s.", "HSE06+SOC single point with band energies, 2 runs (28 atoms, 12 k-points, light settings): 3.3 min (bands at 18 k-points) and 3.9 min (bands at 12 k-points) on 16 vCPUs (Intel Xeon).", "BoltzTraP2, band interpolation and Boltzmann transport (28 atoms, 14 bands, 114 irreducible k-points): 3 s on 4 vCPUs (AMD EPYC).", "BoltzTraP2, band interpolation and search for valleys (28 atoms, 14 bands, 114 irreducible k-points): 2 s on 4 vCPUs (AMD EPYC).", "Together these used 2.8 vCPU-hours."]}}